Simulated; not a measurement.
{"formula": "BiGaTe", "space_group": "Cm", "property": "one free layer's structure and bands, and the energy to peel it off the crystal", "method": {"name": "r²SCAN+rVV10", "program": "dft", "known_error": "In our tests its exfoliation energies lay within the wide scatter of measurements for three crystals and 35% under the one measurement for a fourth, the gaps of 11 monolayers were on average a fifth narrower than tunnelling spectra give on a substrate (which itself narrows them), and the ionisation energies of three dichalcogenides were within 0.15 eV of the usual values on a substrate, so that with the narrow gaps their affinities came out 0.4 to 0.6 eV too large, while wide-gap BN's ionisation energy was 1.5 eV too small."}, "notes": ["A layer's two faces differ, and the crystal's layers all point one way, so the free layer's energy includes that of the field across it, which the crystal lacks.", "X lies along the layer's a, and Y along its b.", "The layer is polar, so its ionisation energies and affinities are for its lower face and then its upper one, by the heights in its structure.", "The layer's values leave out spin–orbit coupling, which can narrow a gap by up to about 1 eV, and move its edges, where they have Bi or Te states.", "The layer was relaxed with about 14 Å of vacuum between its images, keeping its symmetry, and wasn't tested for distortions or unstable vibrations. Its cell is converged to about 0.3% by its stress, with any steps made between relaxations in fixed cells.", "The space group and the ground state are the bulk crystal's, as are the sizes of the errors in the later notes, though their warnings about the method hold for the layer too.", "The remaining notes are on the crystal's structure and ground state.", "The ground state's two gaps alone don't show whether spin–orbit coupling has inverted the bands.", "Without spin–orbit coupling, the gap in r²SCAN+rVV10 of a compound of Pb, Bi or Po can be far wider than the real one, as it is in PbTe and Bi₂Te₃.", "With spin–orbit coupling a gap in r²SCAN+rVV10 is usually too narrow, unless the bands are inverted, so it needn't be nearer the real one than the gap without."], "caution": "Some of these results are doubtful; see the notes after them.", "structure": {"free_layer": {"layer_group_in_its_standard_setting": "pm11", "cell": {"a": 4.151, "b": 6.856, "gamma": 90.0}, "columns": ["element", "x", "y", "height_Å"], "atoms": [["Bi", 0.5, 0.7213, -2.087], ["Bi", 0.0, 0.0351, -1.99], ["Ga", 0.5, 0.6467, 0.572], ["Ga", 0.0, 0.1044, 0.701], ["Te", 0.0, 0.4638, 1.687], ["Te", 0.5, 0.9634, 2.087]], "relaxed_in": "r²SCAN+rVV10"}, "bulk_crystal": {"cell": {"a": 16.307, "b": 4.151, "c": 6.856, "beta": 115.49}, "sites": [["Bi", "2a", 0, 0, 0], ["Bi", "2a", 0.4931, 0, 0.678], ["Ga", "2a", 0.1836, 0, 0.2512], ["Ga", "2a", 0.674, 0, 0.7872], ["Te", "2a", 0.2502, 0, 0.6809], ["Te", "2a", 0.7798, 0, 0.2101]], "relaxed_in": "r²SCAN+rVV10", "starting_structure": "a calculated one from the Alexandria database"}}, "values": {"exfoliation_energy_meV_per_Å2": 17.0, "exfoliation_energy_meV_per_atom": 81, "layer_band_gap_eV": 1.48, "layer_gap_is_direct": true, "layer_valence_top_at": "Y", "layer_conduction_bottom_at": "Y", "layer_ionisation_energy_eV": [4.81, 5.37], "layer_electron_affinity_eV": [3.33, 3.89], "layer_step_in_vacuum_level_eV": 0.56, "layer_magnetic_order": "none", "layer_thickness_between_outermost_nuclei_Å": 4.17, "layer_strain_when_freed_percent": 0.0, "layer_spacing_in_the_crystal_Å": 7.36, "shortest_contact_between_layers_Å": 3.97}, "ground_state": {"method": "r²SCAN+rVV10", "program": "dft", "energy_above_hull_meV_per_atom": 52, "magnetic_order": "none"}, "notes_on_the_results": {"notes": ["Where the edges lie is less sure than the gap, since other valleys may come close.", "The layer's gap in HSE06 isn't given, since that is set up only for a layer with a gap of its own whose two faces' vacuum levels differ by under 0.5 eV.", "In the DFT code's r²SCAN+rVV10, with no dipole correction, the layer's gap is 0.87 eV with spin–orbit coupling and 1.48 eV without. Without the dipole correction, the field of the layer's images can move both these results, so neither can be set against the 1.48 eV that it has with that correction.", "The gap with spin–orbit coupling isn't given as a value, since its run lacks a dipole correction.", "The shortest contact between the crystal's layers is Bi–Te, which may be partly a chemical bond, unlike those in the van der Waals crystals of our tests."]}, "run_times": {"this_property": ["r²SCAN+rVV10 single point, 8 runs (6 atoms): from 11 s (24 k-points, cell with vacuum) to 16 s (96 k-points) on 4 vCPUs (AMD EPYC), summing to 1.8 min.", "r²SCAN+rVV10 relaxation in a fixed cell, 3 runs (6 atoms, 24 k-points, cell with vacuum): from 17 s (4 steps) to 22 s (5 steps) on 4 vCPUs (AMD EPYC), summing to 59 s.", "r²SCAN+rVV10 single point with band energies, 2 runs (6 atoms, bands at 51 k-points): 8 s (24 k-points, cell with vacuum) and 10 s (18 k-points) on 16 vCPUs (AMD EPYC).", "r²SCAN+rVV10 single point with band energies, 4 runs (6 atoms): from 19 s (18 k-points, bands at 13 k-points) to 34 s (24 k-points, bands at 33 k-points, cell with vacuum) on 4 vCPUs (AMD EPYC), summing to 1.8 min.", "r²SCAN+rVV10+SOC single point with band energies, 2 runs (6 atoms, 15 k-points, cell with vacuum): 11 s (bands at 12 k-points) and 14 s (with a search for the band edges over many further k-points) on 16 vCPUs (AMD EPYC).", "Together these used 29 vCPU-minutes."]}}